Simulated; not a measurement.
{"formula": "SrBiCuSe3", "space_group": "P2_1/m", "property": "Seebeck coefficient against doping and temperature", "of": {"carriers": "holes"}, "method": {"name": "Boltzmann equation at a constant relaxation time, on HSE06's bands with spin–orbit coupling, as our own script fitted them to its levels and r²SCAN's", "program": "The DFT code and BoltzTraP2 26.3.1", "known_error": "In our tests on 16 doped crystals with gaps under 1 eV in r²SCAN, it missed 66 measured coefficients by 20 μV/K in the median, and nine in ten by under 70. Our checks add no k-points between the lines that a note describes, so a value can occasionally be off by several times what they show, above all where many bands cross near an edge, as in a supercell."}, "notes": ["Each mass is that of one parabolic band with as many holes and the same conductivity or Seebeck coefficient. Those are of the holes alone, and count the undoped crystal's own among them.", "While one sign of carrier conducts, the coefficient depends on how the relaxation time changes with energy, and not on its length. The second set of values has scattering in proportion to the density of states, which in doped crystals missed measurements by more, nearly always falling short, and sometimes had the wrong sign.", "The highest power factor is sought among the dopings of 10¹⁷ to 10²¹ per cm³ that give the coefficient the carriers' own sign, and leave the Fermi level within 0.5 eV of the gap.", "Doping only moves the Fermi level in the static crystal's bands, which is crude at 10²¹ per cm³. Phonon drag and polarons are left out, and whether the crystal can be so doped or so heated isn't calculated.", "The remaining notes are on the crystal's structure and ground state.", "The ground state's two gaps alone don't show whether spin–orbit coupling has inverted the bands.", "r²SCAN+rVV10 puts Cu's and Ag's filled d levels too high, so such a compound's gap is typically 0.6 to 1.1 eV too narrow, and can close.", "With spin–orbit coupling a gap in r²SCAN+rVV10 is usually too narrow, unless the bands are inverted, so it needn't be nearer the real one than the gap without."], "caution": "Some of these results are doubtful; see the notes after them.", "values": {"net_doping_per_cm3": [1e+18, 1e+19, 1e+20, 1e+21], "seebeck_coefficient_microvolt_per_K": {"300 K": [627, 429, 227, 19], "600 K": [657, 460, 260, 53], "900 K": [133, 469, 284, 86]}, "seebeck_coefficient_with_scattering_by_density_of_states_microvolt_per_K": {"300 K": [654, 456, 256, 28], "600 K": [669, 479, 277, 44], "900 K": [-219, 441, 286, 61]}, "seebeck_coefficient_by_axis_microvolt_per_K": {"best conducting": {"300 K": [628, 429, 228, 18], "600 K": [656, 460, 258, 48], "900 K": [216, 469, 281, 78]}, "second": {"300 K": [null, null, null, null], "600 K": [null, null, null, 239], "900 K": [-594, null, null, 250]}, "third": {"300 K": [null, null, null, null], "600 K": [null, null, null, null], "900 K": [null, null, null, null]}}, "conductivity_over_relaxation_time_1e18_per_ohm_m_s": {"300 K": [0.025, 0.25, 2.4, 18], "600 K": [0.022, 0.22, 2.2, 17], "900 K": [0.043, 0.2, 1.9, 15]}, "conductivity_over_relaxation_time_by_axis_1e18_per_ohm_m_s": {"best conducting": {"300 K": [0.073, 0.73, 7.2, 54], "600 K": [0.066, 0.65, 6.5, 49], "900 K": [0.11, 0.58, 5.6, 42]}, "second": {"300 K": [null, null, null, null], "600 K": [null, null, null, 1.1], "900 K": [0.013, null, null, 1.7]}, "third": {"300 K": [null, null, null, null], "600 K": [null, null, null, null], "900 K": [null, null, null, null]}}, "undoped_seebeck_coefficient_microvolt_per_K": {"600 K": -370, "900 K": -242}, "undoped_seebeck_coefficient_with_scattering_by_density_of_states_microvolt_per_K": {"600 K": -687, "900 K": -440}, "undoped_seebeck_coefficient_by_axis_microvolt_per_K": {"best conducting": {"600 K": -257, "900 K": -165}, "second": {"600 K": -849, "900 K": -586}, "third": {"600 K": null, "900 K": null}}, "undoped_conductivity_over_relaxation_time_1e18_per_ohm_m_s": {"600 K": 0.0017, "900 K": 0.047}, "undoped_conductivity_over_relaxation_time_by_axis_1e18_per_ohm_m_s": {"best conducting": {"600 K": 0.0042, "900 K": 0.11}, "second": {"600 K": 0.00098, "900 K": 0.025}, "third": {"600 K": null, "900 K": null}}, "undoped_carriers_of_each_sign_per_cm3": {"600 K": 2.1e+16, "900 K": 6.7e+17}, "fermi_level_below_the_valence_band_top_eV": {"300 K": [-0.14, -0.08, -0.01, 0.15], "600 K": [-0.31, -0.19, -0.06, 0.14], "900 K": [-0.47, -0.31, -0.13, 0.12]}, "conductivity_mass_in_electron_masses": {"300 K": [1.1, 1.1, 1.2, 1.6], "600 K": [1.3, 1.3, 1.3, 1.7], "900 K": [1.5, 1.5, 1.5, 1.9]}, "seebeck_mass_in_electron_masses": {"300 K": [2.8, 2.8, 2.6, 0.64], "600 K": [1.8, 1.8, 1.7, 0.9], "900 K": [1.4, 1.4, 1.4, 1.0]}, "highest_power_factor_over_relaxation_time_1e10_W_per_m_K2_s": {"300 K": 13, "600 K": 17, "900 K": 19}, "doping_at_that_power_factor_per_cm3": {"300 K": 2e+20, "600 K": 2e+20, "900 K": 3e+20}, "seebeck_coefficient_at_that_power_factor_microvolt_per_K": {"300 K": 189, "600 K": 190, "900 K": 190}, "gap_of_these_bands_eV": 0.93}, "structure": {"cell": {"a": 8.704, "b": 4.108, "c": 8.971, "beta": 102.7}, "sites": [["Sr", "2e", 0.1774, 0.25, 0.2408], ["Bi", "2e", 0.6671, 0.25, 0.1624], ["Cu", "2e", 0.0724, 0.25, 0.5751], ["Se", "2e", 0.1025, 0.25, 0.8668], ["Se", "2e", 0.5707, 0.25, 0.8261], ["Se", "2e", 0.7842, 0.25, 0.4894]], "relaxed_in": "r²SCAN+rVV10", "starting_structure": "a calculated one from the Alexandria database"}, "ground_state": {"method": "r²SCAN+rVV10", "program": "dft", "energy_above_hull_meV_per_atom": 25, "magnetic_order": "none"}, "notes_on_the_results": {"notes": ["The bands are r²SCAN's, corrected by a fit to HSE06's own levels at 36 k-points. Near the edges the fit misses a point that is left out of it by about 6 meV, on average.", "The bands have a gap of 0.93 eV, against a gap of 0.35 eV in r²SCAN with spin–orbit coupling. HSE06 was made self-consistent on a thin k-mesh, which can widen a narrow gap by about 0.05 eV.", "Within 0.3 eV of their top, the valence bands have maxima at the zone-boundary point k = (0, 0, 0.5) (one valley) and at the zone-boundary point k = (0.5, 0, 0) (one valley, 0.27 eV lower). Here k is in the reciprocal axes of the conventional cell. Valleys with a barrier of under 15 meV between them count as one. Where two bands cross, the interpolation can make the crossing look like a valley.", "The sums count the calculated bands' states within 1.2 eV of the band edges, with BoltzTraP2's limit on the Fermi function's argument (fd._FD_XMAX) set to 60. For the second set, our script finds the mean squared velocity at each energy in bins of 0.005 meV, on up to eight randomly shifted k-meshes.", "BoltzTraP2 interpolated the bands from 1,291 k-points that symmetry leaves distinct, and misses further points near the edges by about 1 meV. The crystal's lattice planes lie up to 8.8 Å apart, so each k-point near a band edge was put on a line of 16 across the zone, at right angles to those planes. As a check, the sums were repeated with lines of half as many, and with a Fourier series that is smoother from one line to the next, each time with other random shifts. That changes the given tables of Seebeck coefficients and conductivities by 3% or less, with a coefficient's size taken as at least 86 μV/K and at most 500. The values along an axis are null wherever it conducts under 2% as well as the best, since the fit's errors of a few meV can exceed the bands' own dispersion along it.", "The undoped crystal's own electrons and holes change the coefficient by 10 μV/K or more up to 10¹⁹ per cm³ at 900 K, and the second set's often at heavier doping and lower temperature too. Those values hang on the gap, and on giving electrons and holes the same relaxation time.", "The undoped values hang on the gap, and the coefficient above all on the assumption that electrons and holes have the same relaxation time. At 600 K they hold only for a perfect crystal, since a real one's defects can outnumber so few carriers. At 300 K so few carriers cross the gap that they aren't given.", "The values without an axis are for grains of all orientations side by side. In so low a symmetry the axes are the conductivity's principal ones, which are found anew at each doping and temperature. It can conduct under 5% as well along the second and along the third as it does at best, so the coefficient there is of little use, and a few carriers of the other sign can set it."]}, "run_times": {"this_property": ["r²SCAN single point, 2 runs (12 atoms): 13 s (36 k-points) and 31 s (140 k-points) on 4 vCPUs (AMD EPYC).", "r²SCAN single point with band energies (12 atoms, 36 k-points, bands at 73 k-points): 12 s on 16 vCPUs (AMD EPYC).", "r²SCAN single point with band energies (12 atoms, 36 k-points, bands at 17 k-points): 19 s on 4 vCPUs (AMD EPYC).", "r²SCAN+SOC single point with band energies, 10 runs (12 atoms, 36 k-points): from 12 s (bands at 9 k-points) to 79 s (bands at 62 k-points) on 16 vCPUs, summing to 7.2 min.", "Gaussian-process model of a hybrid's correction to the bands, 3 runs: 2 s each on 4 vCPUs (AMD EPYC), summing to 6 s.", "HSE06+SOC single point with band energies, 3 runs (12 atoms, 12 k-points, light settings): from 2.4 min to 2.7 min (both of those: bands at 9 k-points) on 32 vCPUs (Intel Xeon), summing to 7.5 min.", "r²SCAN+SOC single point with band energies, 11 runs (12 atoms, 36 k-points): from 74 s to 2.0 min (both of those: bands at 81 k-points) on 16 vCPUs (Intel Xeon), summing to 19 min.", "BoltzTraP2, band interpolation and Boltzmann transport, 3 runs (12 atoms, 8 bands): from 48 s to 77 s (both of those: 1,291 irreducible k-points) on 4 vCPUs (Intel Xeon), summing to 3.2 min.", "BoltzTraP2, band interpolation and search for valleys (12 atoms, 8 bands, 412 irreducible k-points): 25 s on 4 vCPUs (Intel Xeon).", "Together these used 11 vCPU-hours."]}}